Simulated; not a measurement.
{"formula": "Pd12AlSb3", "space_group": "P4/mmm", "property": "orbital make-up of the electronic states", "method": {"name": "r²SCAN, with Löwdin's projections of the states", "program": "our DFT code", "known_error": "In our tests on 61 crystals, our DFT code and VASP agreed within 0.05 eV on a centre and 1 point on a share nine times in ten, but another choice of orbitals often changes a share by 10 to 60% of itself, and typically moves a centre by 0.1 eV, or by 0.3 for an early metal's d and 0.7 for a metal's p."}, "notes": ["Our DFT code projects the states on free atoms' orbitals, made orthogonal by Löwdin's method, and our own script averages over energy, so counts and shares are approximate.", "A shell's centre is the mean energy of the middle 80% of its filled states, over all its element's atoms, and its marks are the means around their 10% and 90% points. Its count includes its share of the bonds, so a formally empty shell has one too.", "Energies are from the Fermi level, and states are counted down to −12 eV, or −17 for Al 3p, Sb 5s and Sb 5p. A shell may have gaps between its marks, so its centre is a mean and needn't be a level. Weight in a distant band can pull a mark far out, and the centre too.", "Densities of states are of both spins, and are converged to about 5%, except beside narrow peaks and in dips. Those at the Fermi level are averaged over about 0.1 eV, so beside a steep edge they take in its tail.", "The rest of the states lies in shells that aren't named, such as most elements' outer s, or in no orbital, as between the atoms. Most metals' empty p shells aren't projected on, so their neighbours' counts and shares take in part of that weight.", "These states are calculated without spin–orbit coupling, which would split Sb 5p."], "structure": {"cell": {"a": 3.991, "c": 15.876}, "sites": [["Pd", "1a", 0, 0, 0], ["Pd", "1b", 0, 0, 0.5], ["Pd", "2g", 0, 0, 0.2475], ["Pd", "4i", 0, 0.5, 0.118], ["Pd", "4i", 0, 0.5, 0.373], ["Al", "1c", 0.5, 0.5, 0], ["Sb", "1d", 0.5, 0.5, 0.5], ["Sb", "2h", 0.5, 0.5, 0.2416]], "relaxed_in": "r²SCAN", "starting_structure": "a calculated one from the Alexandria database"}, "values": {"filled_shells": {"Pd 4d": {"electrons_per_atom": 9.4, "centre_eV": -3.15, "lower_mark_eV": -5.2, "upper_mark_eV": -1.3}, "Al 3p": {"electrons_per_atom": 1.9, "centre_eV": -4.18, "lower_mark_eV": -6.2, "upper_mark_eV": -1.7}, "Sb 5s": {"electrons_per_atom": 1.6, "centre_eV": -10.12, "lower_mark_eV": -11.8, "upper_mark_eV": -1.8}, "Sb 5p": {"electrons_per_atom": 3.0, "centre_eV": -5.12, "lower_mark_eV": -6.7, "upper_mark_eV": -1.6}}, "states_at_the_fermi_level_per_eV_per_atom": 0.47, "mean_states_per_eV_per_atom_in_ranges_from_the_fermi_level": {"−1.5 to 0 eV": 0.66, "−0.3 to 0 eV": 0.3, "0 to 0.3 eV": 0.62, "0 to 1.5 eV": 0.45}, "shares_at_the_fermi_level_percent": {"Pd 4d": 54, "Sb 5p": 27, "Al 3p": 2, "Sb 5s": 2, "the rest": 14}, "states_at_the_fermi_level_per_eV_per_atom_of_its_element": {"Pd 4d": 0.34, "Al 3p": 0.16, "Sb 5s": 0.046, "Sb 5p": 0.68}}, "ground_state": {"method": "r²SCAN", "program": "our DFT code", "energy_above_hull_meV_per_atom": 48, "magnetic_order": "none"}, "notes_on_the_results": {"notes": ["Within 1.5 eV of the Fermi level the density of states, per eV and atom and averaged over about 0.1 eV, is highest (1.35) at the lower end of that range. Within 1.5 eV of the Fermi level it is lowest (0.18) at −0.35 eV."]}, "run_times": {"this_property": ["Our DFT code, r²SCAN single point with density of states (16 atoms, 243 k-points, 1,445-point k-mesh for the density of states): 20 s on 16 vCPUs (AMD EPYC)."]}}